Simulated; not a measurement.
{"formula": "Sc3Co7Al2", "space_group": "R-3m", "property": "altermagnetism and spin splitting", "method": {"name": "r²SCAN", "program": "dft", "known_error": "Its classing of a given order agreed with a second analysis for all 137 antiferromagnets in our tests, so it is as sure as the calculated order and structure."}, "notes": ["The remaining notes are on the crystal's structure and ground state.", "r²SCAN puts the magnetic metals Cr, Fe and Co too low in energy beside many of their compounds, so one that has been made can seem unstable, most of all where that element is among its competing phases.", "r²SCAN can give a metal moments that are too large, or that the real one lacks, and can choose the wrong order."], "structure": {"cell": {"a": 4.985, "c": 23.066}, "sites": [["Sc", "3a", 0, 0, 0], ["Sc", "6c", 0, 0, 0.1406], ["Co", "3b", 0, 0, 0.5], ["Co", "18h", 0.1655, 0.8345, 0.248], ["Al", "6c", 0, 0, 0.3331]], "relaxed_in": "r²SCAN", "starting_structure": "a guess, made by putting other elements into a known structure and scaling its cell"}, "values": {"is_altermagnet": false, "largest_spin_moment_within_a_sphere_μB": 1.86}, "ground_state": {"method": "r²SCAN", "program": "dft", "energy_above_hull_meV_per_atom": 51, "magnetic_order": "antiferromagnetic"}, "notes_on_the_results": {"notes": ["In the calculated order, spins are parallel out to 2.51 Å, and opposed in all of the Co2–Co2 pairs at 3.94 Å and in none at 4.02 Å. An element's sites are numbered as they come in the structure. The real crystal's pattern can be another.", "It isn't an altermagnet, since a translation takes one spin's atoms to the other's, which makes the two spins' bands the same at every k-point. None of the orders that were searched is one."]}}